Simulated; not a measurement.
{"stack_from_the_bottom_up": "Mo(110) | Si-terminated NiSi2(111)", "subject": "The electrical resistance and the adhesion of a clean, sharp join of two conductors, as at the floor of a via in a chip's wiring.", "series": ["Sharp joins with Mo(110) (what changes is the other conductor, and with it the match of the lattices)", "Sharp joins with Si-terminated NiSi2(111) (what changes is the other conductor, and with it the match of the lattices)"], "method": {"structure": "Plane-wave PAW r²SCAN in our DFT code, at 0 K, with a smooth cutoff centred on 480 eV and no spin–orbit coupling. The slab has 171 atoms and 103 Å², with vacuum beyond it and a dipole correction. Its crystals share one plane lattice, at which each bulk was relaxed along the normal. Each lead's outer planes keep that bulk's spacing, and the upper ones move as one block. The rest was relaxed with 8 k-points in the plane and 0.2 eV of Gaussian smearing, without spin.", "search": "The learned potentials PET-MAD-XS and PET-MAD proposed forms, in 360 relaxations and short anneals. Those varied each crystal's translation and twin, and the number of each lead's atoms at its face (by whole formula units), which come from or go to its bulk. 2 of 2 independent searches ended within 0.01 J/m² of PET-MAD's lowest. r²SCAN relaxed 8 forms, and the lowest that kept both leads' crystals whole is given. The faces, their terminations and orientation, and the repeat were chosen, and not searched. The interfaces were kept sharp, so mixing and reaction weren't tried.", "resistance": "Landauer transmission at zero bias between two semi-infinite perfect crystals, from plane-wave PAW DFT in our DFT code, in r²SCAN, PBEsol and LAK (the meta-GGA of Lebeda, Aschebrock and Kümmel), all on one structure. The junction's potential comes from a slab of 318 atoms, with about 15 Å or more of each crystal, k-points that span 38 Å or more, a Gaussian smearing of 0.1 eV and no search for lower electronic states. Each crystal's potential comes from a bulk run of its own. The plane waves fade out smoothly around 480 eV in r²SCAN, 360 eV in PBEsol and 570 eV in LAK. The conductance per area, G, is averaged over the electrons' energies at 300 K, with the atoms at rest, and is summed over 52 inequivalent k-points in r²SCAN, on a fixed mesh of 10×10. With G₁ and G₂ the perfect crystals' ballistic conductances, the specific resistance is 1/G − (1/G₁ + 1/G₂)/2, a formula that takes the arriving electrons' directions to be randomised. 1 fΩ m² is 10⁻¹⁵ Ω m².", "adhesion": "The work of adhesion parts two materials. A bare lead is left with a perfect, pure face, for which any atoms come from or go to its bulk. Each half keeps the stack's plane lattice, and was shaken and relaxed by r²SCAN, with no search for reconstructions. The energies are single points with 18 k-points and 0.15 eV of smearing, extrapolated to none, each with a search for lower electronic states, which tries other magnetic orders in r²SCAN only. PBEsol and RPBE use r²SCAN's structures, scaled evenly to their own mean volume of the two leads."}, "checks_and_errors": {"resistance": "This method missed its lab check. On sharp joins of 27 pairs of elemental metals, the main method differed from the resistances measured in cold, mostly sputtered multilayers by a factor of 1.8 on average, with 16 too high, and several off by over threefold. A magnet counted by a quarter of the sum of its two spins' resistances. Without the 4 pairs that mix most in those samples the mean factor was 1.6. Where two pairs' measurements differ by over 75%, it ordered them rightly 83% of the time. Through a layer of h-BN it was many orders of magnitude under the one measurement, whose transferred sheet may not have been in clean contact. We found no usable measurement for a conducting liner, a residue or a compound's join. As a second code, SIESTA with TBtrans repeated 88 of our smaller junctions in PBEsol, on the same structures and by the same formula. Of those, 53 had a liner or residue, and 81 were drawn at random. It gave no result on 2 more. It hadn't finished 2 more. Our DFT code's whole resistance differed from SIESTA's by a median 1.9%, and by at most 17%.", "adhesion": "Works of adhesion missed our lab check, on 12 similar pairs, nearly all with Cu. Clean cells at 0 K differed from the measurements, most of which were made hot, by 99% of their size on average (10 too high).", "our_tests_of_these_stacks": "In 12 stacks, longer leads with refined k-points moved the resistance by under 4%, but by 9% through graphene. In eight, denser k-points moved the work by under 1%. Relaxing 4 Å more of each lead moved the work by up to 3%, and the resistance by up to 4% in six joins and by 5, 9 and 21% through three crystalline films. In 12 joins drawn at random, a search of twice the effort from another seed found a form over 0.01 J/m² lower once, by 0.02 J/m². Another orientation can change both values far more. ", "limits": "A real join is often rough, mixed or contaminated. A small repeat has no widely spaced misfit dislocations, and fixes the crystals' orientation and strain."}, "layers_in_r²SCAN": {"lower Mo": {"crystal": "bcc", "surface_cells": 15, "principal_strains_in_the_plane_percent": [-0.7, -1.7], "strain_along_the_normal_percent": 1.0}, "upper NiSi2": {"crystal": "fluorite", "surface_cells": 8, "principal_strains_in_the_plane_percent": [1.7, 0.7], "strain_along_the_normal_percent": -0.8, "least_angle_between_its_closest_rows_and_those_of_the_crystal_below_deg": 5}, "atoms_added_to_the_lower_and_the_upper_lead's_perfect_face": [0, 0]}, "resistance": {"by_method": {"r²SCAN": {"specific_resistance_fOhm_m2": 2.22, "conductance_per_fOhm_m2": 0.2814, "perfect_crystal's_ballistic_conductance_per_fOhm_m2": {"lower Mo": 1.19, "upper NiSi2": 0.546}, "percent_of_channels_reflected": {"lower Mo": 76.3, "upper NiSi2": 48.4}, "percent_that_must_reflect_for_want_of_a_channel_at_the_same_wavevector_of_this_cell": {"lower Mo": 54.0, "upper NiSi2": 1.0}, "change_in_the_resistance_on_every_other_k_point_percent": 0.4}, "PBEsol": {"specific_resistance_fOhm_m2": 1.92, "conductance_per_fOhm_m2": 0.3145, "perfect_crystal's_ballistic_conductance_per_fOhm_m2": {"lower Mo": 1.22, "upper NiSi2": 0.588}, "percent_of_channels_reflected": {"lower Mo": 74.3, "upper NiSi2": 46.5}, "percent_that_must_reflect_for_want_of_a_channel_at_the_same_wavevector_of_this_cell": {"lower Mo": 52.0, "upper NiSi2": 0.0}, "change_in_the_resistance_on_every_other_k_point_percent": -2.1}, "LAK": {"specific_resistance_fOhm_m2": 2.46, "conductance_per_fOhm_m2": 0.2598, "perfect_crystal's_ballistic_conductance_per_fOhm_m2": {"lower Mo": 1.15, "upper NiSi2": 0.521}, "percent_of_channels_reflected": {"lower Mo": 77.5, "upper NiSi2": 50.2}, "percent_that_must_reflect_for_want_of_a_channel_at_the_same_wavevector_of_this_cell": {"lower Mo": 55.0, "upper NiSi2": 1.0}, "change_in_the_resistance_on_every_other_k_point_percent": -0.3}}, "range_across_methods_as_percent_of_their_mean": 24.3, "what_it_adds_to_a_via_of_10_by_10_nm_in_r²SCAN_ohm": 22.2, "specific_resistance_if_the_join_scattered_every_electron_at_random_from_r²SCAN's_leads_fOhm_m2": 1.34}, "adhesion": {"lower Mo | upper NiSi2": {"work_of_adhesion_J_m2": {"r²SCAN": 3.22, "PBEsol": 3.44, "RPBE": 2.7}, "work_functions_of_the_parted_faces_in_r²SCAN_eV": {"lower half": 4.6, "upper half": 4.71}}}, "other_low_forms": [{"r²SCAN_energy_over_the_given_form_J_m2": 0.011, "r²SCAN_specific_resistance_fOhm_m2": 2.29}], "with_copper_for_comparison": {"Cu(111) | Mo(110)": {"specific_resistance_fOhm_m2": {"r²SCAN": 1.46, "PBEsol": 1.39, "LAK": 1.53}, "work_of_adhesion_J_m2": {"r²SCAN": 3.58, "PBEsol": 3.82, "RPBE": 2.85}}}, "bonds_and_charges_in_r²SCAN": {"lower Mo | upper NiSi2": {"spacing_of_the_two_first_layers_A": 2.05, "their_ranges_of_heights_A": [1.09, 0.14], "pairs_of_the_two_materials": {"Mo-Si": {"shortest_A": 2.4, "within_3.07_A": {"per_nm2": 23.3, "mean_A": 2.65}}, "Mo-Ni": {"shortest_A": 2.83, "within_3.3_A": {"per_nm2": 15.6, "mean_A": 3.03}}}, "atoms_at_the_interface": {"lower Mo": {"Mo": {"atoms": 15, "mean_bader_charge_e": 0.12}}, "upper NiSi2": {"Si": {"atoms": 8, "mean_bader_charge_e": 0.08}}}}, "the leads' deeper relaxed planes": {"lower Mo": {"Mo": {"atoms": 30, "mean_bader_charge_e": 0.02}}, "upper NiSi2": {"Si": {"atoms": 24, "mean_bader_charge_e": 0.48}, "Ni": {"atoms": 8, "mean_bader_charge_e": -0.93}}}, "net_bader_charge_e_per_nm2": {"lower Mo": 2.1, "upper NiSi2": -2.1}}, "structure": {"about": "The relaxed slab. Its first 30 atoms and its next 48 are perfect crystal, which the lower and the upper lead continue.", "cell_A": [[10.2035, 0.0, 0.0], [1.5606, 10.0829, 0.0], [0.0, 0.0, 36.0]], "atoms_A": [["Mo", 4.706, 4.033, 8.749], ["Mo", 4.442, 6.722, 8.749], ["Mo", 4.177, 9.411, 8.749], ["Mo", 2.353, 2.017, 8.749], ["Mo", 2.089, 4.705, 8.749], ["Mo", 1.825, 7.394, 8.749], ["Mo", 0.0, 0.0, 8.749], ["Mo", 9.939, 2.689, 8.749], ["Mo", 9.675, 5.378, 8.749], ["Mo", 9.411, 8.066, 8.749], ["Mo", 7.587, 0.672, 8.749], ["Mo", 7.323, 3.361, 8.749], ["Mo", 7.058, 6.05, 8.749], ["Mo", 6.794, 8.739, 8.749], ["Mo", 4.97, 1.344, 8.749], ["Mo", 5.882, 5.041, 6.5], ["Mo", 5.618, 7.73, 6.5], ["Mo", 3.793, 0.336, 6.5], ["Mo", 3.529, 3.025, 6.5], ["Mo", 3.265, 5.714, 6.5], ["Mo", 3.001, 8.402, 6.5], ["Mo", 1.176, 1.008, 6.5], ["Mo", 0.912, 3.697, 6.5], ["Mo", 10.852, 6.386, 6.5], ["Mo", 10.588, 9.075, 6.5], ["Mo", 8.763, 1.68, 6.5], ["Mo", 8.499, 4.369, 6.5], ["Mo", 8.235, 7.058, 6.5], ["Mo", 7.971, 9.747, 6.5], ["Mo", 6.146, 2.353, 6.5], ["Si", 4.9, 5.606, 23.709], ["Si", 8.532, 4.346, 23.709], ["Si", 1.959, 3.086, 23.709], ["Si", 5.59, 1.825, 23.709], ["Si", 9.222, 0.565, 23.709], ["Si", 4.21, 9.387, 23.709], ["Si", 7.841, 8.127, 23.709], ["Si", 1.269, 6.867, 23.709], ["Ni", 5.655, 7.701, 24.467], ["Ni", 9.287, 6.441, 24.467], ["Ni", 2.714, 5.181, 24.467], ["Ni", 6.346, 3.92, 24.467], ["Ni", 9.977, 2.66, 24.467], ["Ni", 3.404, 1.4, 24.467], ["Ni", 7.036, 0.139, 24.467], ["Ni", 2.024, 8.962, 24.467], ["Si", 7.101, 6.015, 25.224], ["Si", 10.732, 4.755, 25.224], ["Si", 4.16, 3.495, 25.224], ["Si", 7.791, 2.234, 25.224], ["Si", 1.219, 0.974, 25.224], ["Si", 6.41, 9.796, 25.224], ["Si", 10.042, 8.536, 25.224], ["Si", 3.469, 7.276, 25.224], ["Si", 2.721, 5.173, 26.795], ["Si", 6.352, 3.913, 26.795], ["Si", 9.983, 2.653, 26.795], ["Si", 3.411, 1.392, 26.795], ["Si", 7.042, 0.132, 26.795], ["Si", 2.03, 8.954, 26.795], ["Si", 5.662, 7.694, 26.795], ["Si", 9.293, 6.434, 26.795], ["Ni", 3.476, 7.268, 27.552], ["Ni", 7.107, 6.008, 27.552], ["Ni", 10.738, 4.748, 27.552], ["Ni", 4.166, 3.487, 27.552], ["Ni", 7.797, 2.227, 27.552], ["Ni", 1.225, 0.966, 27.552], ["Ni", 6.417, 9.789, 27.552], ["Ni", 10.048, 8.529, 27.552], ["Si", 4.921, 5.582, 28.309], ["Si", 8.552, 4.322, 28.309], ["Si", 1.98, 3.062, 28.309], ["Si", 5.611, 1.801, 28.309], ["Si", 9.242, 0.541, 28.309], ["Si", 4.231, 9.363, 28.309], ["Si", 7.862, 8.103, 28.309], ["Si", 1.29, 6.843, 28.309], ["Mo", 1.194, 0.987, 15.672], ["Mo", 0.952, 3.705, 15.501], ["Mo", 10.783, 6.309, 15.487], ["Mo", 10.504, 9.012, 15.562], ["Mo", 8.749, 1.644, 15.501], ["Mo", 8.523, 4.342, 16.313], ["Mo", 8.152, 7.008, 15.374], ["Mo", 7.889, 9.711, 15.347], ["Mo", 6.233, 2.409, 15.488], ["Mo", 5.946, 5.119, 15.376], ["Mo", 5.619, 7.732, 15.221], ["Mo", 3.824, 0.348, 15.432], ["Mo", 3.605, 3.097, 15.561], ["Mo", 3.312, 5.789, 15.347], ["Mo", 2.985, 8.372, 15.435], ["Mo", 2.349, 2.022, 13.292], ["Mo", 2.099, 4.701, 13.243], ["Mo", 1.817, 7.409, 13.244], ["Mo", -0.007, 0.003, 13.293], ["Mo", 9.932, 2.699, 13.333], ["Mo", 9.683, 5.368, 13.314], ["Mo", 9.417, 8.059, 13.239], ["Mo", 7.59, 0.661, 13.245], ["Mo", 7.334, 3.352, 13.312], ["Mo", 7.082, 6.018, 13.198], ["Mo", 6.793, 8.74, 13.132], ["Mo", 4.959, 1.356, 13.243], ["Mo", 4.711, 4.024, 13.24], ["Mo", 4.44, 6.723, 13.133], ["Mo", 4.157, 9.438, 13.214], ["Mo", 3.523, 3.023, 11.004], ["Mo", 3.256, 5.708, 10.986], ["Mo", 2.987, 8.417, 10.994], ["Mo", 1.162, 1.025, 11.023], ["Mo", 0.908, 3.694, 11.019], ["Mo", 10.85, 6.38, 11.006], ["Mo", 10.592, 9.079, 11.005], ["Mo", 8.768, 1.684, 11.019], ["Mo", 8.511, 4.355, 11.001], ["Mo", 8.255, 7.047, 10.981], ["Mo", 7.977, 9.755, 10.985], ["Mo", 6.152, 2.355, 11.007], ["Mo", 5.888, 5.02, 10.982], ["Mo", 5.617, 7.73, 10.97], ["Mo", 3.782, 0.352, 10.993], ["Si", 9.291, 6.614, 17.578], ["Si", 2.562, 5.006, 17.497], ["Si", 6.158, 3.928, 17.578], ["Si", 10.074, 2.529, 17.478], ["Si", 3.286, 1.445, 17.603], ["Si", 7.216, 0.251, 17.498], ["Si", 1.98, 9.072, 17.604], ["Si", 5.558, 7.795, 17.615], ["Ni", 10.048, 8.626, 18.43], ["Ni", 3.381, 7.255, 18.26], ["Ni", 7.046, 6.062, 18.165], ["Ni", 10.616, 4.769, 18.207], ["Ni", 4.055, 3.486, 18.43], ["Ni", 7.778, 2.338, 18.21], ["Ni", 1.195, 0.984, 18.499], ["Ni", 6.427, 9.865, 18.261], ["Si", 1.246, 6.867, 19.03], ["Si", 4.851, 5.625, 18.992], ["Si", 8.472, 4.399, 19.009], ["Si", 1.883, 3.104, 19.102], ["Si", 5.578, 1.833, 19.031], ["Si", 9.198, 0.629, 19.102], ["Si", 4.209, 9.37, 19.049], ["Si", 7.813, 8.165, 18.992], ["Si", 7.057, 6.058, 20.51], ["Si", 10.686, 4.785, 20.558], ["Si", 4.123, 3.513, 20.668], ["Si", 7.758, 2.277, 20.559], ["Si", 1.192, 0.997, 20.729], ["Si", 6.401, 9.826, 20.576], ["Si", 10.02, 8.568, 20.669], ["Si", 3.431, 7.281, 20.575], ["Ni", 7.815, 8.118, 21.358], ["Ni", 1.254, 6.855, 21.386], ["Ni", 4.904, 5.622, 21.357], ["Ni", 8.5, 4.372, 21.34], ["Ni", 1.924, 3.125, 21.418], ["Ni", 5.594, 1.829, 21.387], ["Ni", 9.179, 0.598, 21.419], ["Ni", 4.218, 9.368, 21.385], ["Si", 9.263, 6.447, 22.133], ["Si", 2.715, 5.2, 22.146], ["Si", 6.333, 3.935, 22.133], ["Si", 9.941, 2.692, 22.145], ["Si", 3.395, 1.409, 22.129], ["Si", 7.006, 0.133, 22.146], ["Si", 2.007, 8.965, 22.129], ["Si", 5.648, 7.699, 22.143]]}, "run_times": ["r²SCAN relaxation of a bulk crystal, in our DFT code (1 atoms): 5 s on 8 vCPUs (AMD EPYC).", "r²SCAN relaxation of a bulk crystal, in our DFT code (3 atoms): 9 s on 16 vCPUs (AMD EPYC).", "r²SCAN relaxation of the bulk crystals on their common plane lattice, in our DFT code (3 atoms): 92 s on 16 vCPUs (AMD EPYC).", "search for the stack's forms with the learned potentials PET-MAD-XS and PET-MAD, 2 runs (171 atoms): 1,233 to 1,343 s each on 16 vCPUs (AMD EPYC).", "r²SCAN relaxation of the stack, in our DFT code, 8 runs (170 to 177 atoms): 25 to 52 s each on one H200.", "r²SCAN single point of a strained bulk crystal, in our DFT code, 2 runs (1 to 3 atoms): 85 to 132 s each on 16 vCPUs (AMD EPYC).", "r²SCAN single point, in our DFT code, 4 runs (75 to 171 atoms): 41 to 81 s each on one H200.", "r²SCAN relaxation of one of the parted halves, in our DFT code, 2 runs (75 to 96 atoms): 10 s each on one H200.", "PBEsol relaxation of a bulk crystal, in our DFT code, 2 runs (1 to 3 atoms): 5 to 8 s each on 16 vCPUs (AMD EPYC).", "PBEsol single point, in our DFT code, 3 runs (75 to 171 atoms): 22 to 52 s each on one H200.", "RPBE relaxation of a bulk crystal, in our DFT code, 2 runs (1 to 3 atoms): 4 to 15 s each on 16 vCPUs (AMD EPYC).", "RPBE single point, in our DFT code, 3 runs (75 to 171 atoms): 29 to 50 s each on one H200.", "r²SCAN transmission in our DFT code, 2 runs (318 atoms): 170 to 181 s each on one H200.", "PBEsol transmission in our DFT code (318 atoms): 129 s on one H200.", "LAK transmission in our DFT code (318 atoms): 208 s on one H200."]}